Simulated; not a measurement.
{"formula": "LaRhPdSn", "space_group": "P-3m1", "property": "orbital make-up of the electronic states", "method": {"name": "r²SCAN, with Löwdin's projections of the states", "program": "our DFT code", "known_error": "In our tests on 61 crystals, our DFT code and VASP agreed within 0.05 eV on a centre and 1 point on a share nine times in ten, but another choice of orbitals often changes a share by 10 to 60% of itself, and typically moves a centre by 0.1 eV, or by 0.3 for an early metal's d and 0.7 for a metal's p."}, "notes": ["Our DFT code projects the states on free atoms' orbitals, made orthogonal by Löwdin's method, and our own script averages over energy, so counts and shares are approximate.", "A shell's centre is the mean energy of the middle 80% of its filled states, over all its element's atoms, and its marks are the means around their 10% and 90% points. Its count includes its share of the bonds, so a formally empty shell has one too.", "Energies are from the Fermi level, and states are counted down to −12 eV, or −17 for La 5d, Sn 5s and Sn 5p. A shell may have gaps between its marks, so its centre is a mean and needn't be a level. Weight in a distant band can pull a mark far out, and the centre too.", "Densities of states are of both spins, and are converged to about 5%, except beside narrow peaks and in dips. Those at the Fermi level are averaged over about 0.1 eV, so beside a steep edge they take in its tail.", "The rest of the states lies in shells that aren't named, such as most elements' outer s, or in no orbital, as between the atoms. Most metals' empty p shells aren't projected on, so their neighbours' counts and shares take in part of that weight.", "The d shell of La is wide enough to take in part of the neighbours' states, so its weight in the filled states and at the Fermi level can be too high.", "The f shell of La is empty in the free atom, so its count is mixed in from other states, and its weight in the filled states and at the Fermi level depends much on the projection.", "These states are calculated without spin–orbit coupling, which would split Sn 5p."], "structure": {"cell": {"a": 4.586, "c": 9.549}, "sites": [["La", "2d", "1/3", "2/3", 0.2406], ["Rh", "2d", "1/3", "2/3", 0.9318], ["Pd", "2d", "1/3", "2/3", 0.5703], ["Sn", "1a", 0, 0, 0], ["Sn", "1b", 0, 0, 0.5]], "relaxed_in": "r²SCAN", "starting_structure": "a calculated one from the Open Quantum Materials Database"}, "values": {"filled_shells": {"La 5d": {"electrons_per_atom": 2.0, "centre_eV": -2.47, "lower_mark_eV": -6.0, "upper_mark_eV": -0.4}, "La 4f": {"electrons_per_atom": 0.2, "centre_eV": -1.95, "lower_mark_eV": -3.9, "upper_mark_eV": -0.4}, "Rh 4d": {"electrons_per_atom": 8.4, "centre_eV": -2.19, "lower_mark_eV": -3.9, "upper_mark_eV": -1.0}, "Pd 4d": {"electrons_per_atom": 9.3, "centre_eV": -3.21, "lower_mark_eV": -4.5, "upper_mark_eV": -2.0}, "Sn 5s": {"electrons_per_atom": 1.3, "centre_eV": -8.01, "lower_mark_eV": -8.7, "upper_mark_eV": -3.5}, "Sn 5p": {"electrons_per_atom": 2.7, "centre_eV": -3.04, "lower_mark_eV": -4.9, "upper_mark_eV": -0.5}}, "states_at_the_fermi_level_per_eV_per_atom": 0.63, "mean_states_per_eV_per_atom_in_ranges_from_the_fermi_level": {"−1.5 to 0 eV": 0.84, "−0.3 to 0 eV": 0.59, "0 to 0.3 eV": 0.62, "0 to 1.5 eV": 0.59}, "shares_at_the_fermi_level_percent": {"Sn 5p": 30, "La 5d": 24, "Rh 4d": 17, "Pd 4d": 12, "La 4f": 3, "Sn 5s": 1, "the rest": 13}, "states_at_the_fermi_level_per_eV_per_atom_of_its_element": {"La 5d": 0.61, "La 4f": 0.066, "Rh 4d": 0.43, "Pd 4d": 0.31, "Sn 5s": 0.027, "Sn 5p": 0.76}}, "ground_state": {"method": "r²SCAN", "program": "our DFT code", "energy_above_hull_meV_per_atom": 43, "magnetic_order": "none"}, "notes_on_the_results": {"notes": ["Within 1.5 eV of the Fermi level the density of states, per eV and atom and averaged over about 0.1 eV, is highest (1.62) at −1.25 eV. Within 1.5 eV of the Fermi level it is lowest (0.32) at the upper end of that range."]}, "run_times": {"this_property": ["Our DFT code, r²SCAN single point with density of states (8 atoms, 324 k-points, 2,023-point k-mesh for the density of states): 19 s on 16 vCPUs (AMD EPYC)."]}}